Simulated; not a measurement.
{"material": "amorphous SiO₂/largely crystalline HfO₂ with an oxide layer of 50% Ce and 50% Zr", "family": "dipole layers between amorphous silica and largely crystalline hafnia", "design": {"dopant": "Ce", "codopant": "Zr", "share": 50}, "added_cations_1e14_per_cm2": {"Ce": 3.63, "Zr": 3.63}, "method": "Learned potentials made this structure. NEP89 quenched the two films, and PET-MAD relaxed them, and then, with every mass set to 25 u, melted the middle of the stack at 5000 K, held it at 3200 K for 4.5 ps, cooled it to 1400 K in 9 ps and then to 100 K, and relaxed it. r²SCAN at 500 eV (PAW, Γ point, dipole correction) then relaxed it for up to 12 steps, towards 0.12 eV/Å. Atoms tagged 0 stayed where the potentials put them, and those tagged 2 moved as one body. The undoped stacks' and crystalline oxides' values were calculated beforehand in the DFT code, with the same PAW files. A threshold shift is the vacuum step of a blank, which is the same stack with a layer of HfO₂, less this stack's.", "check_against_measurements": "This method missed its check: for six elements, differences between mean shifts were 0.32 V off, where 0.25 was allowed and predicting no change gives 0.44. That supports a large change's direction, and not its size. The other quantities are unchecked. No measured shift was compared for Ce. No measured shift was compared for Zr.", "limits": "There is no silicon channel, gate metal or fixed charge, and the layer was put at the interface by hand. The potentials have no explicit long-range electrostatics. PET-MAD's energies favour large dipoles more than r²SCAN's do, so it probably exaggerates differences between layers. The slab's free faces can set its gap. The melt's height is fixed by an assumed volume for each oxide, which the added thickness mostly repeats.", "note": "This is one small glass. Its step scatters from glass to glass by 0.6 to 1.2 V, depending on the layer, so only the mean of many is a prediction. A state's shares are as the DFT code divides it among the atoms, and another division would give other shares.", "zero_of_the_shifts": "The blank only adds HfO₂ to HfO₂, which should shift nothing, yet its vacuum step lies 0.26 ± 0.05 V from that of the stack with no layer, for an unknown cause. So the zero of these shifts is unsure by about that much, and those from the blank were mostly more negative than the measured ones.", "threshold_shift_of_all_cells_V": {"mean": -0.404, "standard_error": 0.06, "cells": 124, "mean_from_the_stack_with_no_layer": -0.144}, "r2SCAN": {"vacuum_step_hafnia_less_silica_eV": -1.454, "slab_gap_eV": 1.23, "highest_filled_state_shares": {"O": 0.85, "Si": 0.0, "Hf": 0.02, "Zr": 0.01, "Ce": 0.12}, "lowest_empty_state_shares": {"O": 0.03, "Si": 0.0, "Hf": 0.0, "Zr": 0.0, "Ce": 0.96}, "threshold_shift_V": -0.139, "largest_force_left_eV_per_angstrom": 0.412, "dopants": {"Ce": {"effective_coordination_number": 5.49, "oxygen_bond_angstrom": 2.276, "share_of_its_oxygens_on_Si": 0.39, "share_of_its_oxygens_on_Hf": 0.57}, "Zr": {"effective_coordination_number": 4.96, "oxygen_bond_angstrom": 2.059, "share_of_its_oxygens_on_Si": 0.32, "share_of_its_oxygens_on_Hf": 0.63}}, "Si_O_Si_bridges": 41, "oxygens_on_one_Si": 14, "O_O_bonds": 0}, "structure_from_the_learned_potentials": {"cell_angstrom": [10.5, 10.5, 29.0], "elements": "O O O Si O Si O Si O O O Si Si O Si O Si O O Si O O O Si Si O O O Si Si O Si O Si O Si O Si O Si O O Si O Si O O O O Si O O O O O O O O O O Si O Si O Si O O O O O Si O O O O O Hf O Hf Hf Hf Hf O O O O Hf O O Hf O O Hf O O Hf O O Hf O O O Hf O O O O Hf O Hf Hf O O O Hf O Hf O Hf O Hf O O Hf O O O O O O O O O O Hf Hf O Hf O Hf O O Hf O O Zr Ce O Zr O O Ce O O O O Ce O O Zr O Ce Zr O O O O O", "tags": "000101100101110000010110110111000110101010011011010010101100001101010001111121112211212122222212221121112121221222111212111222212112112122122112111111111111111111111111", "positions_angstrom": [[5.747, 2.725, 7.486], [1.735, 3.892, 5.518], [0.318, 4.396, 7.664], [6.138, 3.18, 8.995], [6.294, 5.914, 7.346], [3.55, 4.212, 10.511], [1.089, 6.346, 9.238], [0.259, 4.372, 6.037], [9.318, 0.576, 5.256], [9.819, 4.56, 16.741], [5.131, 6.697, 5.25], [9.734, 8.836, 11.089], [0.882, 4.711, 9.146], [0.45, 2.173, 12.095], [8.843, 1.992, 5.916], [10.344, 5.91, 5.634], [7.461, 5.685, 8.448], [9.013, 8.357, 5.896], [1.593, 8.544, 7.62], [0.838, 0.683, 12.635], [6.5, 4.325, 5.295], [5.71, 8.935, 9.523], [7.684, 9.693, 13.479], [5.953, 2.95, 5.897], [1.505, 7.917, 9.116], [6.288, 8.055, 11.863], [3.918, 0.04, 8.483], [2.336, 4.084, 9.421], [9.683, 3.795, 15.254], [4.234, 8.944, 8.837], [9.634, 3.344, 5.426], [9.035, 6.769, 6.098], [1.346, 0.962, 8.288], [7.748, 5.873, 15.423], [3.278, 5.566, 11.346], [6.416, 5.857, 5.717], [0.346, 8.686, 9.936], [2.049, 9.017, 6.137], [6.42, 1.846, 9.852], [10.226, 0.905, 8.319], [10.338, 3.971, 10.2], [4.352, 7.884, 7.589], [3.193, 3.701, 6.246], [9.699, 7.717, 12.228], [6.831, 8.087, 10.39], [0.735, 9.336, 5.28], [2.985, 8.316, 9.736], [7.191, 6.647, 9.733], [9.304, 1.963, 7.485], [3.633, 1.594, 12.414], [8.743, 6.346, 7.67], [9.842, 10.011, 7.592], [0.606, 0.285, 14.192], [4.4, 3.028, 5.333], [8.214, 9.087, 10.431], [3.531, 5.275, 6.727], [4.98, 4.114, 9.682], [3.422, 2.185, 13.915], [7.236, 1.981, 5.581], [2.794, 10.474, 6.245], [9.833, 9.723, 5.992], [7.792, 6.409, 5.142], [9.879, 2.563, 10.919], [4.272, 3.793, 16.074], [3.943, 6.858, 6.353], [9.828, 1.293, 9.841], [7.516, 4.09, 8.765], [10.203, 10.174, 11.948], [2.828, 7.73, 5.54], [3.059, 2.506, 7.368], [2.815, 0.906, 7.598], [5.095, 0.876, 12.298], [9.194, 0.096, 19.853], [5.803, 0.011, 20.048], [5.969, 5.434, 19.439], [9.051, 5.417, 19.56], [0.529, 5.409, 23.427], [9.377, 7.912, 20.05], [2.239, 3.533, 18.103], [5.82, 9.163, 18.565], [2.28, 8.073, 22.322], [7.528, 5.41, 23.427], [7.414, 10.436, 18.111], [3.884, 2.309, 18.145], [7.53, 6.662, 21.844], [4.128, 7.824, 18.193], [9.278, 8.073, 22.325], [7.488, 7.908, 18.167], [7.527, 3.938, 22.039], [5.776, 2.822, 22.329], [0.528, 9.188, 22.04], [9.277, 4.262, 23.854], [7.53, 0.157, 23.433], [7.526, 1.411, 21.852], [0.495, 10.167, 18.192], [0.529, 0.156, 23.434], [5.783, 9.51, 23.855], [2.278, 4.26, 23.857], [4.068, 1.189, 19.769], [2.234, 2.468, 20.152], [7.531, 9.191, 22.036], [7.718, 2.823, 18.322], [7.465, 1.335, 19.708], [9.537, 9.724, 16.227], [5.773, 1.454, 23.806], [3.254, 5.468, 14.084], [2.277, 6.702, 23.795], [0.457, 6.567, 19.667], [5.778, 6.705, 23.797], [4.027, 5.41, 23.425], [0.533, 0.812, 16.245], [4.025, 3.936, 22.037], [9.276, 9.508, 23.858], [9.28, 1.452, 23.806], [9.077, 9.3, 18.254], [2.36, 10.392, 19.822], [9.48, 3.732, 18.578], [2.276, 1.45, 23.808], [2.638, 3.824, 14.953], [5.776, 4.264, 23.851], [7.495, 6.617, 19.708], [5.738, 2.52, 20.181], [4.225, 10.323, 18.078], [2.276, 2.819, 22.332], [0.528, 6.661, 21.842], [4.029, 6.662, 21.842], [2.281, 9.508, 23.852], [5.27, 9.761, 15.266], [9.281, 6.703, 23.799], [9.367, 2.556, 20.273], [1.109, 7.381, 14.417], [0.528, 1.41, 21.85], [0.859, 4.702, 19.123], [5.798, 7.883, 20.217], [9.276, 2.822, 22.331], [4.163, 6.472, 19.681], [4.025, 1.411, 21.85], [5.781, 8.073, 22.323], [2.022, 2.284, 16.245], [4.031, 0.157, 23.433], [4.033, 9.19, 22.039], [8.34, 4.52, 14.654], [0.566, 1.038, 19.799], [0.528, 3.936, 22.04], [2.01, 4.984, 16.633], [0.61, 6.263, 16.003], [7.108, 0.787, 11.541], [2.256, 10.077, 16.395], [2.658, 6.804, 12.927], [2.399, 0.511, 12.19], [5.952, 1.872, 16.537], [5.696, 3.792, 17.627], [0.545, 4.412, 14.555], [0.399, 2.226, 18.141], [3.961, 8.109, 13.275], [9.718, 2.223, 15.512], [9.488, 8.794, 14.205], [8.43, 2.463, 11.64], [2.252, 7.508, 20.093], [5.876, 8.486, 13.83], [9.112, 6.847, 15.6], [4.263, 0.991, 15.984], [2.421, 9.149, 18.156], [3.572, 4.854, 18.824], [6.795, 6.883, 14.572], [7.011, 5.355, 16.762], [0.719, 7.436, 17.799], [3.507, 2.848, 11.401]]}, "structure_after_r2SCAN": {"cell_angstrom": [10.5, 10.5, 29.0], "elements": "O O O Si O Si O Si O O O Si Si O Si O Si O O Si O O O Si Si O O O Si Si O Si O Si O Si O Si O Si O O Si O Si O O O O Si O O O O O O O O O O Si O Si O Si O O O O O Si O O O O O Hf O Hf Hf Hf Hf O O O O Hf O O Hf O O Hf O O Hf O O Hf O O O Hf O O O O Hf O Hf Hf O O O Hf O Hf O Hf O Hf O O Hf O O O O O O O O O O Hf Hf O Hf O Hf O O Hf O O Zr Ce O Zr O O Ce O O O O Ce O O Zr O Ce Zr O O O O O", "tags": "000101100101110000010110110111000110101010011011010010101100001101010001111121112211212122222212221121112121221222111212111222212112112122122112111111111111111111111111", "positions_angstrom": [[5.747, 2.725, 7.486], [1.735, 3.892, 5.518], [0.318, 4.396, 7.664], [6.16, 3.176, 8.987], [6.294, 5.914, 7.346], [3.61, 4.212, 10.442], [1.12, 6.338, 9.225], [0.259, 4.372, 6.037], [9.318, 0.576, 5.256], [10.242, 4.526, 16.432], [5.131, 6.697, 5.25], [9.729, 8.828, 10.999], [0.909, 4.711, 9.132], [0.554, 2.139, 12.004], [8.843, 1.992, 5.916], [10.344, 5.91, 5.634], [7.461, 5.685, 8.448], [9.013, 8.357, 5.896], [1.593, 8.544, 7.62], [0.97, 0.63, 12.442], [6.5, 4.325, 5.295], [5.701, 8.915, 9.538], [7.717, 9.852, 13.343], [5.953, 2.95, 5.897], [1.526, 7.9, 9.1], [6.374, 8.01, 11.871], [3.918, 0.04, 8.483], [2.36, 4.082, 9.401], [10.092, 3.793, 14.934], [4.238, 8.944, 8.834], [9.634, 3.344, 5.426], [9.035, 6.769, 6.098], [1.346, 0.962, 8.288], [8.18, 5.86, 15.197], [3.381, 5.556, 11.298], [6.416, 5.857, 5.717], [0.339, 8.668, 9.865], [2.049, 9.017, 6.137], [6.455, 1.867, 9.876], [10.226, 0.905, 8.319], [10.373, 3.986, 10.194], [4.352, 7.884, 7.589], [3.193, 3.701, 6.246], [9.674, 7.706, 12.134], [6.842, 8.077, 10.382], [0.735, 9.336, 5.28], [2.993, 8.307, 9.743], [7.203, 6.643, 9.728], [9.304, 1.963, 7.485], [3.722, 1.504, 12.217], [8.743, 6.346, 7.67], [9.842, 10.011, 7.592], [0.87, 0.181, 13.987], [4.4, 3.028, 5.333], [8.216, 9.101, 10.365], [3.531, 5.275, 6.727], [5.019, 4.161, 9.606], [3.482, 2.049, 13.719], [7.236, 1.981, 5.581], [2.794, 10.474, 6.245], [9.833, 9.723, 5.992], [7.792, 6.409, 5.142], [9.933, 2.578, 10.897], [4.715, 3.609, 15.67], [3.943, 6.858, 6.353], [9.814, 1.298, 9.836], [7.516, 4.09, 8.765], [10.255, 10.145, 11.851], [2.828, 7.73, 5.54], [3.059, 2.506, 7.368], [2.815, 0.906, 7.598], [5.182, 0.777, 12.231], [9.536, 0.064, 19.597], [6.162, -0.011, 19.549], [6.314, 5.42, 19.089], [9.371, 5.443, 19.196], [0.87, 5.381, 23.098], [9.71, 7.901, 19.74], [2.567, 3.507, 17.883], [6.163, 9.172, 17.899], [2.62, 8.045, 21.994], [7.868, 5.382, 23.098], [7.854, 10.429, 17.753], [4.208, 2.278, 17.852], [7.87, 6.634, 21.515], [4.425, 7.776, 17.809], [9.619, 8.045, 21.996], [7.856, 7.882, 17.794], [7.867, 3.91, 21.711], [6.116, 2.794, 22.0], [0.868, 9.16, 21.711], [9.617, 4.234, 23.526], [7.87, 0.129, 23.104], [7.867, 1.383, 21.523], [0.822, 10.157, 17.891], [0.869, 0.128, 23.105], [6.123, 9.482, 23.526], [2.619, 4.232, 23.528], [4.422, 1.124, 19.463], [2.557, 2.457, 19.835], [7.871, 9.163, 21.707], [8.052, 2.806, 18.006], [7.794, 1.28, 19.369], [9.861, 9.681, 15.955], [6.114, 1.426, 23.477], [3.633, 5.581, 14.018], [2.617, 6.674, 23.466], [0.779, 6.538, 19.375], [6.118, 6.677, 23.468], [4.367, 5.381, 23.096], [0.885, 0.824, 15.997], [4.365, 3.908, 21.708], [9.617, 9.48, 23.529], [9.62, 1.424, 23.477], [9.434, 9.26, 18.016], [2.659, 10.367, 19.565], [9.791, 3.728, 18.276], [2.616, 1.422, 23.479], [3.016, 3.825, 14.695], [6.116, 4.236, 23.522], [7.794, 6.645, 19.375], [6.077, 2.495, 19.848], [4.442, 10.296, 17.816], [2.616, 2.791, 22.003], [0.868, 6.633, 21.513], [4.369, 6.634, 21.513], [2.621, 9.479, 23.524], [5.843, 9.391, 15.723], [9.621, 6.675, 23.47], [9.716, 2.552, 19.947], [1.385, 7.387, 14.138], [0.868, 1.381, 21.521], [1.182, 4.686, 18.858], [6.12, 7.884, 19.833], [9.617, 2.793, 22.002], [4.518, 6.491, 19.344], [4.366, 1.382, 21.521], [6.121, 8.045, 21.994], [2.36, 2.3, 16.014], [4.371, 0.129, 23.104], [4.373, 9.161, 21.71], [8.754, 4.552, 14.35], [0.886, 1.026, 19.499], [0.869, 3.908, 21.711], [2.406, 4.939, 16.375], [1.019, 6.235, 15.762], [7.234, 0.789, 11.544], [2.579, 10.086, 16.107], [3.01, 6.906, 12.864], [2.492, 0.447, 11.874], [6.264, 1.7, 16.396], [6.044, 3.751, 17.379], [0.948, 4.42, 14.243], [0.697, 2.204, 17.83], [4.221, 8.293, 13.385], [10.088, 2.218, 15.162], [9.708, 8.756, 14.068], [8.51, 2.499, 11.659], [2.593, 7.511, 19.765], [6.153, 8.509, 13.881], [9.532, 6.823, 15.429], [4.533, 1.0, 15.804], [2.734, 9.111, 17.906], [3.941, 4.828, 18.516], [7.306, 6.965, 14.369], [7.404, 5.306, 16.486], [1.083, 7.42, 17.512], [3.635, 2.807, 11.27]]}, "run_times": ["melt and quench of 2 cells with the learned potential PET-MAD, 64 runs (168 atoms): 3,961 to 6,236 s each on 4 vCPUs (AMD EPYC, Intel Xeon).", "r²SCAN relaxation, 126 runs (168 atoms): 419 to 7,261 s each on 16 vCPUs (AMD EPYC, Intel Xeon).", "HSE06 single point, 4 runs (168 atoms): 572 to 2,660 s each on 16 vCPUs (AMD EPYC, Intel Xeon).", "r²SCAN relaxation, with no result as it passed its time limit: 21,604 s on 16 vCPUs (AMD EPYC)."]}